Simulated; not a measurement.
{"title": "Dissociative adsorption, on bare Ge(100), with buckled dimers (p(2×2)): GaMe₃ dissociates at its bond to Me", "sort": "dissociative adsorption", "process": "Steps of this sort occur in chemical vapour and atomic layer deposition. These molecules and this surface are one of many combinations that were calculated for comparison, and need not be a working process.", "equation": "GaMe₃ → GaMe₂* + Me*", "notation": "A star marks what is bound to the surface. Me is methyl.", "surface": "bare Ge(100), with buckled dimers (p(2×2))", "molecules": ["GaMe₃, trimethylgallium (TMGa)"], "series": [{"series": "on several surfaces: GaMe₃ dissociates at its bond to Me", "what_changes": "the surface", "here": "bare Ge(100), with buckled dimers (p(2×2))"}, {"series": "on bare Ge(100), with buckled dimers (p(2×2)): MMe₃ dissociates at its bond to Me", "what_changes": "the central atom M", "here": "Ga"}], "method": {"slab": "The slab was cut from the bulk crystal, with 7 atomic layers and an H-capped back. The lowest 2 layers and their H are held. The cell has r²SCAN+rVV10's own lattice constants. The p(2×2) buckling stands in for the real face's closely related c(4×2). For this record DFT relaxed all but the 32 held atoms of the slab's 72 (Ge₅₆H₁₆), in a periodic cell of 11.31 by 11.31 Å at 90° (1.28 nm²) that is 27.5 Å high.", "dft": "Plane-wave PAW DFT in our DFT code, with a cutoff of 510 eV (around which the plane waves fade out), a 2×2 mesh of k-points shifted from Γ by 0.5 and 0.5 of a step, Gaussian smearing of 0.01 eV and a dipole correction. Each gas is one molecule in a box, at the same cutoff. Structures were converged on r²SCAN+rVV10's own forces, to 0.03 eV/Å unless a doubt says otherwise, by our optimiser, in which a learned potential only chooses the next point. Each energy is then a single point with a search for lower electronic states, magnetic ones included. The values in HSE06-D3(BJ), rev-vdW-DF2 and RPBE are such single points on r²SCAN+rVV10's structures, and not those methods' own minima or saddles. RPBE has no dispersion term, so can put a state that dispersion binds, as it does a large adsorbed molecule, far too high.", "search": "Paths were searched with the potential PET-MAD (PET-MAD-S 1.6, learned from r²SCAN without spin), with D3(BJ) added. From 8 choices of reacting atoms it relaxed 203 poses with the bonds half made, tried to climb from 29 of them to saddles, and drove the bonds from 20 other starts, and found 12 paths, repeats included. The choices were of these sorts: with the molecule's Ga brought to a Ge atom bonded to three Ge, and its C to a Ge atom bonded to three Ge, across the bond between those; with the molecule's Ga brought to a Ge atom bonded to three Ge, and its C to a Ge atom bonded to three Ge. A second learned potential made 140 further searches for saddles and relaxed 200 poses of the adsorbed gas. One of the lowest paths was then tried in DFT. A lower path, or another reaction altogether, may exist. Any barrier between the gas and the path's start wasn't searched for in DFT.", "zero_point_terms": "They are harmonic, from the vibrations of 19 atoms at and around the reacting bonds, with all the others held. Each is for r²SCAN+rVV10's own states, and needn't suit a method whose value is between others."}, "known_errors": ["This sort of step missed our check against measurements. Against 2 measured activation energies of water's and methanol's sticking on Si(001), with zero-point terms added, r²SCAN+rVV10 was off by 0.45 eV on average (123% of their mean size), and too low in each. On the same structures the error was 0.27 eV (74%) in HSE06-D3(BJ), 0.33 eV (92%) in rev-vdW-DF2, 0.15 eV (40%) in RPBE. An apparent activation energy of sticking is only a rough measure of the saddle's energy from the gas. No precursor was checked.", "In 97 random steps of this kind, searched with one potential, a second search with twice the tries found a path more than 0.1 eV lower, or one with no barrier, in 16, where barriers averaged 0.9 eV. Three slower ones hadn't ended, and neither search can find a mechanism that wasn't among its routes.", "On our structures, mostly of non-metals, VASP's single points repeated 133 of r²SCAN+rVV10's barriers to 0.008 eV on average (1% of their mean size), and 159 reaction energies to 0.012 eV (1%). A finer k-mesh moved such values by under 0.01 eV on average (under 1%), and by 0.17 eV at most.", "Energies are electronic ones, extrapolated to no smearing, with no zero-point, thermal or entropy terms and no spin–orbit coupling. They hold for this slab and coverage, and the slab's size wasn't varied for this case."], "reacting_bonds": {"site_and_mechanism": "with the molecule's Ga brought to a Ge atom bonded to three Ge, and its C to a Ge atom bonded to three Ge, across the bond between those", "bonds_to_form": ["Ga73–Ge50", "C78–Ge53"], "bonds_to_break": ["Ga73–C78"], "bonds_free_to_break_or_stay": ["Ge50–Ge53"]}, "outcome": "No barrier was found along this path. DFT followed it downhill to the reacted state. It starts 0.31 eV below the reactants apart, with the gas's nearest atom 3.4 Å from one of the surface's. The gas can also stay whole, as the adsorbed complex, and the barrier from that is unknown.", "values": [{"quantity": "barrier from the path's start to its end", "definition": "No saddle was found, in r²SCAN+rVV10. The other methods didn't test that.", "eV": {"r²SCAN+rVV10": 0.0}}, {"quantity": "adsorption energy", "definition": "The energy of the adsorbed complex less that of the reactants apart. It's negative where the gas binds, before it reacts. Only places near the reacting sites were searched.", "eV": {"r²SCAN+rVV10": -0.53, "HSE06-D3(BJ)": -0.65, "rev-vdW-DF2": -0.42, "RPBE": 0.57}, "agreement": "The slab's 3 methods with dispersion agree on the sign, and span 0.23 eV, or 43% of r²SCAN+rVV10's value. RPBE, without dispersion, has the opposite sign to r²SCAN+rVV10.", "zero_point_term_to_add_eV": {"r²SCAN+rVV10": 0.05}}, {"quantity": "reaction energy", "definition": "The energy of the path's end less that of the reactants apart. It's negative where the step releases energy. The product is the minimum in which this path ends, and may not be the lowest.", "eV": {"r²SCAN+rVV10": -2.06, "HSE06-D3(BJ)": -2.18, "rev-vdW-DF2": -1.68, "RPBE": -0.98}, "agreement": "The slab's 3 methods with dispersion agree on the sign, and span 0.50 eV, or 24% of r²SCAN+rVV10's value. RPBE, without dispersion, has the same sign as r²SCAN+rVV10.", "zero_point_term_to_add_eV": {"r²SCAN+rVV10": 0.07}}, {"quantity": "reaction energy to the lowest product found", "definition": "The same equation's energy, to the lowest product of a separate search over sites and conformers, which a learned potential proposed and DFT relaxed. No path to that product was calculated. This case's series take this value. Its route or site, before it relaxed: with the molecule's Ga brought to a Ge atom bonded to three Ge, and its C to a Ge atom bonded to three Ge, across the bond between those. In it Ge50 is bonded to Ga73, Ge42, Ge47 and Ge53; Ge53 is bonded to C74, Ge46, Ge45 and Ge50; Ga73 is bonded to C78, C82 and Ge50; C74 is bonded to H75, H76, H77 and Ge53. It's the lower of the two in r²SCAN+rVV10, but in RPBE the product of the plain reaction energy lies lower.", "eV": {"r²SCAN+rVV10": -2.12, "HSE06-D3(BJ)": -2.23, "rev-vdW-DF2": -1.72, "RPBE": -0.95}, "agreement": "The slab's 3 methods with dispersion agree on the sign, and span 0.51 eV, or 24% of r²SCAN+rVV10's value. RPBE, without dispersion, has the same sign as r²SCAN+rVV10."}], "states": {"about": "All of these are r²SCAN+rVV10's, unless a key names another method. An atom's number is its place in the cell, and a bonded neighbour is any atom within about 1.3 times the sum of the covalent radii, which at a saddle can be a mere contact. Energies count from the surface before the step, with any arriving gas far away. Bader's charges are left out where their basins were doubtful, and on a slab with covalent bonds between like atoms, where their signs can mislead. Löwdin's are on another scale, and are too positive by the electrons that their orbitals miss, as their mean shows. A slab's gap and edges are those of the whole thin slab at its k-points, surface states and underside included, so they aren't the material's own. Those points omit Γ, so they can overstate even the slab's gap, and serve only to compare states. Where a molecule has no bound empty level, its LUMO is a state of its box. The dipole is the whole cell's, and is positive where its positive end is on top.", "in_order": [{"state": "the surface before the step", "is": "a minimum", "lengths_Å": {"Ge50–Ge53": 2.53}, "bonded_neighbours_Å": {"Ge50": "Ge47 2.53, Ge42 2.53, Ge53 2.53", "Ge53": "Ge46 2.44, Ge45 2.44, Ge50 2.53"}, "loewdin_charges_e": {"Ge50": -0.09, "Ge53": 0.2, "mean of all atoms": 0.03}, "gap_eV": {"r²SCAN+rVV10": 0.42, "HSE06-D3(BJ)": 0.76}, "band_edges_from_the_vacuum_eV": {"r²SCAN+rVV10": {"highest_filled": -5.0, "lowest_empty": -4.58}, "HSE06-D3(BJ)": {"highest_filled": -5.1, "lowest_empty": -4.34}}, "dipole_e_Å": -0.15}, {"state": "the arriving gas", "is": "a molecule of GaC₃H₉", "lengths_Å": {"Ga73–C78": 1.96}, "bonded_neighbours_Å": {"Ga73": "C74 1.96, C78 1.96, C82 1.96", "C78": "H81 1.09, H80 1.09, H79 1.09, Ga73 1.96"}, "loewdin_charges_e": {"Ga73": 0.96, "C78": -0.8, "mean of all atoms": 0.03}, "homo_lumo_gap_eV": {"r²SCAN+rVV10": 5.43, "HSE06-D3(BJ)": 6.16}}, {"state": "the adsorbed complex", "is": "a minimum off the path, the lowest that was found with the gas whole, which may lie at another site", "energy_eV": -0.53, "lengths_Å": {"Ga73–C78": 1.96, "Ga73–Ge53": 3.21, "C74–Ge53": 3.08}, "bonded_neighbours_Å": {"Ge53": "Ge46 2.46, Ge45 2.46, Ge50 2.55", "Ga73": "C82 1.96, C78 1.96, C74 1.99", "C74": "H76 1.09, H77 1.09, H75 1.10, Ga73 1.99", "C78": "H80 1.09, H81 1.09, H79 1.09, Ga73 1.96"}, "loewdin_charges_e": {"Ge53": 0.19, "Ga73": 0.81, "C74": -0.76, "C78": -0.76, "mean of all atoms": 0.03}, "gap_eV": {"r²SCAN+rVV10": 0.47, "HSE06-D3(BJ)": 0.82}, "dipole_e_Å": 0.02}, {"state": "the path's start", "is": "no minimum, but the point from which DFT's free relaxation began, as the potential's search placed it", "energy_eV": -0.31, "lengths_Å": {"Ga73–Ge50": 4.15, "C78–Ge53": 3.82, "Ga73–C78": 1.97, "Ge50–Ge53": 2.54}}, {"state": "the path's end", "is": "a minimum", "energy_eV": -2.06, "lengths_Å": {"Ga73–Ge50": 2.43, "C78–Ge53": 1.97, "Ga73–C78": 4.76, "Ge50–Ge53": 2.53}, "bonded_neighbours_Å": {"Ge50": "Ga73 2.43, Ge47 2.46, Ge42 2.47, Ge53 2.53", "Ge53": "C78 1.97, Ge45 2.46, Ge46 2.47, Ge50 2.53", "Ga73": "C82 1.96, C74 1.96, Ge50 2.43", "C78": "H80 1.09, H79 1.09, H81 1.09, Ge53 1.97"}, "loewdin_charges_e": {"Ge50": -0.09, "Ge53": 0.31, "Ga73": 0.7, "C78": -0.68, "mean of all atoms": 0.03}, "gap_eV": {"r²SCAN+rVV10": 0.53, "HSE06-D3(BJ)": 0.89}, "dipole_e_Å": 0.17}]}, "structures": {"about": "Positions in Å of the reacting groups and the atoms that hold them, with the vacuum along +z. The slab is periodic in its plane, so two bonded atoms may be printed a cell apart. The minima and saddles are r²SCAN+rVV10's.", "the path's start": "Ge42 7.23 7.09 14.08; Ge45 9.75 4.20 14.07; Ge46 12.76 7.21 14.07; Ge47 9.87 9.74 14.08; Ge50 8.95 8.03 15.70; Ge53 10.64 6.33 14.87; Ga73 10.48 6.64 19.29; C74 8.73 5.86 19.73; H75 7.92 6.51 19.41; H76 8.65 5.76 20.82; H77 8.58 4.87 19.30; C78 11.85 5.55 18.41; H79 12.45 5.10 19.21; H80 12.55 6.14 17.80; H81 11.45 4.73 17.81; C82 10.95 8.43 19.94; H83 10.38 8.70 20.83; H84 12.02 8.50 20.16; H85 10.72 9.17 19.16", "the path's end": "Ge42 7.20 7.03 13.97; Ge45 9.75 4.27 14.06; Ge46 12.69 7.21 14.06; Ge47 9.94 9.78 13.99; Ge50 9.05 7.92 15.34; Ge53 10.83 6.13 15.26; Ga73 7.79 8.84 17.21; C74 6.32 7.75 17.89; H75 5.41 8.02 17.34; H76 6.13 7.95 18.95; H77 6.49 6.68 17.75; C78 11.31 5.64 17.11; H79 10.44 5.26 17.64; H80 11.71 6.51 17.64; H81 12.08 4.87 17.08; C82 8.16 10.69 17.72; H83 7.64 10.98 18.64; H84 9.23 10.85 17.86; H85 7.84 11.35 16.92"}, "run_times": ["search for the step's paths with the learned potential PET-MAD and D3(BJ) (85 atoms): 2,449 s on 16 vCPUs (AMD EPYC).", "first guesses at the step's saddles with the learned potential PET-MAD and D3(BJ) (85 atoms): 313 s on 16 vCPUs (AMD EPYC).", "searches for saddles and their ends with a learned potential, and not DFT, 3 runs (85 atoms): 13 to 229 s each on one shared H100.", "turning groups about their bonds, with no energies: 4 s on 4 vCPUs (AMD EPYC).", "relaxations with a learned potential, and not DFT, 2 runs (85 atoms): 40 to 44 s each on one shared H100.", "checks of the proposed structures with the learned potential PET-MAD and D3(BJ), 2 runs (85 atoms): 16 to 108 s each on 8 vCPUs (Intel Xeon).", "r²SCAN+rVV10 relaxation in our DFT code, with the learned potential PET-MAD choosing the steps, 9 runs (72 to 85 atoms): 51 to 704 s each on 16 vCPUs (AMD EPYC, Intel Xeon).", "r²SCAN+rVV10 single point in our DFT code, with a search for lower electronic states, 11 runs (72 to 85 atoms): 140 to 372 s each on 16 vCPUs (AMD EPYC, Intel Xeon).", "r²SCAN+rVV10 relaxation of a molecule in our DFT code, with the learned potential PET-MAD choosing the steps (13 atoms): 26 s on 8 vCPUs (AMD EPYC).", "r²SCAN+rVV10 single point of a molecule in our DFT code, with a search for lower electronic states (13 atoms): 27 s on 8 vCPUs (AMD EPYC).", "r²SCAN+rVV10 search for saddles and their ends in our DFT code, with the learned potential PET-MAD choosing the steps (85 atoms): 549 s on 16 vCPUs (AMD EPYC).", "search for the lowest product with the learned potential PET-MAD and D3(BJ) (85 atoms): 457 s on 16 vCPUs (AMD EPYC).", "rev-vdW-DF2 single point in our DFT code, with a search for lower electronic states, 2 runs (72 to 85 atoms): 82 to 333 s each on 16 vCPUs (AMD EPYC, Intel Xeon).", "RPBE single point in our DFT code, with a search for lower electronic states, 2 runs (72 to 85 atoms): 85 to 168 s each on 16 vCPUs (AMD EPYC).", "HSE06-D3(BJ) single point in our DFT code, with a search for lower electronic states (85 atoms): 725 s on 16 vCPUs (AMD EPYC).", "rev-vdW-DF2 single point of a molecule in our DFT code, with a search for lower electronic states (13 atoms): 32 s on 8 vCPUs (Intel Xeon).", "RPBE single point of a molecule in our DFT code, with a search for lower electronic states (13 atoms): 15 s on 8 vCPUs (AMD EPYC).", "HSE06-D3(BJ) single point of a molecule in our DFT code, with a search for lower electronic states (13 atoms): 29 s on 8 vCPUs (AMD EPYC).", "HSE06-D3(BJ) single point in our DFT code, with a search for lower electronic states (72 atoms): 24 s on one H200.", "rev-vdW-DF2 single points on 2 structures in our DFT code, with a search for lower electronic states (85 atoms): 447 s on 16 vCPUs (AMD EPYC).", "RPBE single points on 2 structures in our DFT code, with a search for lower electronic states (85 atoms): 667 s on 16 vCPUs (AMD EPYC 9755).", "HSE06-D3(BJ) single points on 2 structures in our DFT code, with a search for lower electronic states (85 atoms): 1,943 s on 16 vCPUs (Intel Xeon).", "r²SCAN+rVV10 force constants by finite differences in our DFT code, 3 runs (72 to 85 atoms): 338 to 5,226 s each on 16 vCPUs (AMD EPYC, Intel Xeon).", "r²SCAN+rVV10 force constants by finite differences in our DFT code (13 atoms): 409 s on 8 vCPUs (Intel Xeon)."]}